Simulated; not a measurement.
{"formula": "La4N2Te3", "space_group": "Pnma", "property": "electric field gradients and quadrupole couplings", "method": {"name": "r²SCAN+rVV10", "program": "dft", "known_error": "In our tests on 74 crystals, 83 quadrupole couplings of various elements lay typically 10% from the measured ones, and within 25% four times in five, though small ones can be far off."}, "notes": ["The gradients are for atoms at rest. Vzz is the tensor's principal value of largest size. A coupling is the size of eQVzz/h, for the isotope's tabulated quadrupole moment Q (Stone, IAEA, INDC(NDS)-0833, 2021). A site's number counts its element's sites in the structure's order.", "Spin–orbit coupling is left out, which can move the gradients at and beside Te. In our tests it moved some heavy elements' by next to nothing, and Bi's in Bi₂Se₃ by over half.", "The remaining notes are on the crystal's structure and ground state.", "Without spin–orbit coupling, a narrow gap in r²SCAN+rVV10 of a compound of Sb, Te, Hg or Tl can be too wide as well as too narrow."], "caution": "The crystal's structure or ground state is in some doubt; see the notes after the results.", "structure": {"cell": {"a": 7.476, "b": 11.813, "c": 11.641}, "sites": [["La", "4c", 0.0885, 0.25, 0.1589], ["La", "4c", 0.2217, 0.25, 0.5297], ["La", "8d", 0.1479, 0.0508, 0.8906], ["N", "8d", 0.0553, 0.6218, 0.9664], ["Te", "4c", 0.4185, 0.25, 0.7701], ["Te", "8d", 0.0684, 0.5769, 0.6359]], "relaxed_in": "r²SCAN+rVV10", "starting_structure": "a calculated one from the Materials Project"}, "values": {"sites": {"La1": {"Vzz_1e21_V_per_m2": 13.6, "asymmetry": 0.63, "isotope": "139La", "quadrupole_coupling_size_MHz": 67.9, "highest_NQR_line_MHz": 14.0}, "La2": {"Vzz_1e21_V_per_m2": -16.4, "asymmetry": 0.39, "isotope": "139La", "quadrupole_coupling_size_MHz": 81.6, "highest_NQR_line_MHz": 17.2}, "La3": {"Vzz_1e21_V_per_m2": 16.8, "asymmetry": 0.68, "isotope": "139La", "quadrupole_coupling_size_MHz": 83.9, "highest_NQR_line_MHz": 17.1}, "N": {"Vzz_1e21_V_per_m2": -1.2, "asymmetry": 0.36, "Vzz_axis": "along b", "isotope": "14N", "quadrupole_coupling_size_MHz": 0.594, "highest_NQR_line_MHz": 0.5}, "Te1": {"Vzz_1e21_V_per_m2": -10.1, "asymmetry": 0.08}, "Te2": {"Vzz_1e21_V_per_m2": -4.92, "asymmetry": 0.6}}}, "ground_state": {"method": "r²SCAN+rVV10", "program": "dft", "energy_above_hull_meV_per_atom": 0, "magnetic_order": "none"}, "notes_on_the_results": {"notes": ["By Löwdin's projections, N's p orbital along the axis of Vzz holds 1.36 electrons, and the two across it 1.36 each on average. These counts move charge from anions to cations, so they compare only between sites with like neighbours, and to about 0.03 electron. In our tests an imbalance of under 0.2 electron followed the gradient poorly.", "The remaining notes are on the crystal's structure and ground state.", "Learned potentials relaxed some other structures of this formula and put them higher, and DFT didn't calculate them, so one may still be lower."]}, "run_times": {"this_property": ["r²SCAN+rVV10 single point with electric field gradients (36 atoms, 54 k-points): 38 s on 16 vCPUs (AMD EPYC).", "r²SCAN+rVV10 single point (36 atoms, 54 k-points): 58 s on 16 vCPUs (AMD EPYC).", "Together these used 26 vCPU-minutes."]}}